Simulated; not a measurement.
{"conductor": "Al3Sc (L12)", "space_group": "Pm-3m (221)", "shape": "a free-standing wire along [110]", "atoms_in_the_bare_cut's_repeat": "Al12Sc4", "nominal_diameter_nm_at_r²SCAN's_lattice": 0.78, "series": ["The wires of Al3Sc (L12) along [110]", "Conductors' bare wires of about 0.8 nm in diameter"], "about": "The ballistic conductance counts the channels that are open along the current, with the atoms at rest. It's the most that this perfect periodic structure could pass, with ideal contacts, and isn't a resistivity: a real line conducts far less once it's longer than a mean free path, and roughness can scatter its surface's states most.", "method": "Plane-wave PAW DFT in VASP, in r²SCAN, PBEsol and RPBE, at 450 eV, with the datasets Al and Sc_sv, about 11 Å of vacuum and no dipole correction. The structure is r²SCAN's, and in PBEsol and RPBE it's scaled evenly to that method's own bulk volume, without being relaxed again. The self-consistent run, which gives the work function, has a Gaussian smearing of 0.06 eV, and k-points that span 60 Å or more. In its fixed potential we took the bands and their slopes at 33 k-points in r²SCAN, on a mesh that is 3 times as fine near the Fermi level. Our own script then continued each level linearly across its cell of that mesh, found the chemical potential at 300 K, and averaged the number of open channels over the electrons' energies. The bulk's values are calculated likewise, along the same direction. The nominal diameter and cross-section are those of a cylinder that holds the conductor's atoms at the bulk's mean volume for an atom. The excess energy is at 0 K, over as much of the bulk crystal as its atoms make. 1 fΩ m² is 10⁻¹⁵ Ω m², and one quantum is 77.5 µS.", "structure_found_by": "Of the round cuts of about this diameter through the crystal, we took the one that breaks the fewest bonds for its girth and keeps near the formula, by a count of bonds and not by DFT. It keeps r²SCAN's bulk lattice along its axis, in the shortest repeat. PBEsol relaxed all its atoms, both as cut and from a shaken start with no symmetry. The shaken one ended no lower, to within 6 meV, so r²SCAN then relaxed the other. Longer repeats and other packings weren't searched, so it needn't be the lowest form, and a real wire might reconstruct or break up. r²SCAN's relaxation has 0.1 eV of smearing, and k-points that span 40 Å or more. With those it also tried a start with parallel moments and one with mixed signs. The cell is 0.011 eV lower with moments, so it was relaxed again with them, and the other methods start from those. Each method's final run also started from larger moments, whose state is taken, with no further relaxation, if it's over 3 meV lower. r²SCAN was also searched again with its final run's settings, from parallel and mixed moments, and the lowest settled state is taken if it's over 3 meV lower, in that method alone and with no further relaxation. Another magnetic order may be lower still.", "tests": "Our sums gave free electrons' exact conductance within 1% in one, two and three dimensions, but they can miscount at a node or a small gap, usually upwards, unless the mesh there is very fine. Several metals' bulk conductances are within about 1% of those that a second code, our DFT code, gave by another method, and CoSi's and CuAl2's within 3%. A finer mesh moved most tested bulks' by at most about 1%. In six wires, of Cu, Ru, Mo, NiAl, CoSi and NbAs, a cutoff of 600 eV, 5 Å more vacuum or denser k-points in the self-consistent run moved r²SCAN's conductance by at most 1.3%, its excess energy by 0.2% and its work function by 0.09 eV (2%). Two other settings matter more. ", "lab_check": "The conductance hasn't been checked against measurements. The work functions missed our check, on 24 clean faces of ten elements, in films of 1.5 nm or more, against Derry, Kern and Worth's recommended values (as arXiv:1902.07811 quotes them). On average r²SCAN's were 0.28 eV (5.9%) off, PBEsol's 0.20 eV (4.2%) and RPBE's 0.41 eV (8.7%), mostly too low, where our mark was 5%. Their changes between faces were 38 to 43% off, against a mark of 35%, though about 89% had the right sign.", "doubts": ["Some of these results are doubtful; see the notes after them."], "results": {"r²SCAN": {"ballistic_conductance_along": {"[110]": {"in_quanta_of_2e2_over_h": 3.8, "per_area_of_the_cross_section_per_fOhm_m2": 0.624, "the_bulk's_per_fOhm_m2": 0.571, "over_the_bulk's": 1.09, "quanta_with_the_chemical_potential_shifted_by_eV": {"-0.2": 3.0, "-0.1": 3.66, "+0.1": 4.8, "+0.2": 4.75}, "percent_in_the_up_spin": 65, "conductivity_over_the_bulk's_if_all_states_had_one_lifetime": 0.692}}, "density_of_states_at_the_chemical_potential_per_eV_and_atom_of_the_conductor": 0.533, "the_bulk's_density_of_states": 0.291, "work_function_eV": 3.78, "excess_energy_eV_per_atom": 0.846, "excess_energy_per_nominal_surface_J_m2": 1.54, "moments_in_the_atoms'_spheres_muB": {"least": -0.01, "most": 0.17, "sum": 0.62}}, "PBEsol": {"lengths_scaled_by": 0.9967, "ballistic_conductance_along": {"[110]": {"in_quanta_of_2e2_over_h": 4.38, "per_area_of_the_cross_section_per_fOhm_m2": 0.723, "the_bulk's_per_fOhm_m2": 0.576, "over_the_bulk's": 1.25, "quanta_with_the_chemical_potential_shifted_by_eV": {"-0.2": 3.05, "-0.1": 3.18, "+0.1": 4.96, "+0.2": 4.91}, "conductivity_over_the_bulk's_if_all_states_had_one_lifetime": 0.55}}, "density_of_states_at_the_chemical_potential_per_eV_and_atom_of_the_conductor": 1.09, "the_bulk's_density_of_states": 0.31, "work_function_eV": 3.81, "excess_energy_eV_per_atom": 0.879, "excess_energy_per_nominal_surface_J_m2": 1.61, "moments_in_the_atoms'_spheres_muB": "none"}, "RPBE": {"lengths_scaled_by": 1.0122, "ballistic_conductance_along": {"[110]": {"in_quanta_of_2e2_over_h": 4.54, "per_area_of_the_cross_section_per_fOhm_m2": 0.727, "the_bulk's_per_fOhm_m2": 0.562, "over_the_bulk's": 1.3, "quanta_with_the_chemical_potential_shifted_by_eV": {"-0.2": 3.16, "-0.1": 3.36, "+0.1": 4.99, "+0.2": 5.01}, "conductivity_over_the_bulk's_if_all_states_had_one_lifetime": 0.59}}, "density_of_states_at_the_chemical_potential_per_eV_and_atom_of_the_conductor": 1.04, "the_bulk's_density_of_states": 0.328, "work_function_eV": 3.68, "excess_energy_eV_per_atom": 0.731, "excess_energy_per_nominal_surface_J_m2": 1.3, "moments_in_the_atoms'_spheres_muB": "none"}}, "agreement_on_the_conductance_per_area": {"[110]": {"range_across_methods_as_percent_of_their_mean": 15, "it_is": "above the bulk's in every method"}}, "inside_the_wire": {"about": "In r²SCAN. The shares of the conductance along [110] weigh each state by its projections on the atoms' spheres, which favour d orbitals.", "a_bond_joins_atoms_of_the_ideal_cut_within_A": 3.47, "percent_of_the_bulk's_bonds_lost": 33, "mean_change_in_a_bond's_length_percent": -0.8, "widest_distance_across_between_nuclei_A": 6.3, "percent_of_atoms_that_lost_a_bond": 88, "percent_of_the_conductance_on_those": 95}, "structure_in_r²SCAN": {"repeat_A": [[5.7793, 0.0, 0.0]], "currents'_directions": {"[110]": [1.0, 0.0, 0.0]}, "atoms_A": [["Al", 4.335, 4.55, 8.383], ["Al", 1.445, 4.55, 8.383], ["Sc", 0.0, 3.144, 6.289], ["Al", 2.89, 3.026, 6.404], ["Al", 1.4, 1.835, 8.395], ["Al", 4.38, 1.835, 8.395], ["Sc", 2.89, 5.956, 6.289], ["Al", 0.0, 6.075, 6.404], ["Sc", 0.0, 3.365, 10.552], ["Al", 2.89, 2.882, 10.315], ["Sc", 2.89, 5.735, 10.552], ["Al", 4.335, 4.55, 4.315], ["Al", 1.445, 4.55, 4.315], ["Al", 0.0, 6.218, 10.315], ["Al", 1.49, 7.265, 8.395], ["Al", 4.289, 7.265, 8.395]], "their_moments_muB": [0.0, 0.0, 0.07, 0.0, 0.01, 0.01, 0.07, 0.0, 0.13, -0.01, 0.13, 0.01, 0.01, -0.01, 0.01, 0.01]}, "notes_on_the_results": {"doubts": ["It has moments in r²SCAN, unlike the bulk in these runs. r²SCAN tends to overestimate a metal's moments, so they may be too large or spurious.", "The methods differ by over half on the largest moment, which is part of their spread.", "Its moments gain only 11 meV, on few k-points, and weren't checked on denser ones, which removed some such gains in other wires."]}, "run_times": ["r²SCAN relaxation of a bulk crystal, in VASP (4 atoms): 21 s on 16 vCPUs (AMD EPYC).", "r²SCAN bands of a bulk crystal, in VASP (4 atoms): 249 s on 32 vCPUs (Intel Xeon).", "PBEsol relaxation of a bulk crystal, in VASP, 2 runs (4 atoms): 11 to 19 s each on 16 vCPUs (AMD EPYC).", "PBEsol bands of a bulk crystal, in VASP (4 atoms): 132 s on 32 vCPUs (AMD EPYC).", "RPBE relaxation of a bulk crystal, in VASP, 2 runs (4 atoms): 11 to 17 s each on 16 vCPUs (AMD EPYC).", "RPBE bands of a bulk crystal, in VASP (4 atoms): 50 s on 32 vCPUs (AMD EPYC).", "PBEsol relaxation of a wire, in VASP, 2 runs (16 atoms): 144 to 192 s each on 32 vCPUs (AMD EPYC).", "r²SCAN relaxation of a wire, in VASP, 2 runs (16 atoms): 133 to 480 s each on 32 vCPUs (AMD EPYC).", "r²SCAN single point of a wire, in VASP, 5 runs (16 atoms): 302 to 573 s each on 32 vCPUs (AMD EPYC, Intel Xeon).", "r²SCAN bands of a wire, in VASP (16 atoms): 1,517 s on 32 vCPUs (AMD EPYC).", "r²SCAN single point of a bulk crystal, in VASP (4 atoms): 244 s on 16 vCPUs (AMD EPYC).", "PBEsol bands of a wire, in VASP (16 atoms): 664 s on 32 vCPUs (AMD EPYC).", "PBEsol single point of a wire, in VASP (16 atoms): 218 s on 32 vCPUs (AMD EPYC).", "PBEsol single point of a bulk crystal, in VASP (4 atoms): 46 s on 16 vCPUs (AMD EPYC).", "RPBE bands of a wire, in VASP (16 atoms): 573 s on 32 vCPUs (Intel Xeon).", "RPBE single point of a wire, in VASP (16 atoms): 116 s on 32 vCPUs (Intel Xeon).", "RPBE single point of a bulk crystal, in VASP (4 atoms): 81 s on 16 vCPUs (AMD EPYC)."]}